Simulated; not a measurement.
{"formula": "Ba2Sn", "space_group": "Pnma", "property": "point defect", "of": {"defect": "Sr on Ba's site", "site": ["Ba", "4c", 0.1533, 0.25, 0.5795]}, "method": {"name": "HSE06 supercell at one k-point, with the atoms held where r²SCAN left them after a search in PBEsol, and corrected for its size", "program": "VASP 6.6.1, with our DFT code for the band gap and the permittivities, and pydefect 0.10.1 for the correction"}, "notes": ["VASP then ran HSE06 on one of the defect's structures and on the perfect cell, with the atoms held. Those are the states that were stable in r²SCAN or might become so, and the hybrid hasn't tested any other charge. The valence-band top is the perfect cell's highest level, moved by r²SCAN's step from its k-point to the true top, and the gap of 0.4 eV is HSE06's by our DFT code. These values leave out spin–orbit coupling, which hardly changes the ground state's gap.", "An electron that might trap itself beside it wasn't sought. Only the nearest neighbours are listed, so longer bonds may be left out."], "caution": "Some of these results are doubtful; see the notes after them.", "values": {"host_band_gap_eV": 0.36, "stable_charges": [0], "transition_levels": []}, "structure": {"cell": {"a": 8.816, "b": 5.672, "c": 10.656}, "sites": [["Ba", "4c", 0.0202, 0.25, 0.178], ["Ba", "4c", 0.1533, 0.25, 0.5795], ["Sn", "4c", 0.2491, 0.25, 0.8975]], "relaxed_in": "r²SCAN", "starting_structure": "a calculated one from the Materials Project"}, "ground_state": {"method": "r²SCAN", "program": "our DFT code", "energy_above_hull_meV_per_atom": 0, "magnetic_order": "none"}, "notes_on_the_results": {"notes": ["Charges from +2 to −2 were calculated, in a supercell of 48 atoms whose images lie 13.8 Å apart. There, at one mean-value k-point, away from Γ, VASP relaxed 16 defect structures with PBEsol, and then, with r²SCAN, the best at each charge that the defect held. A relaxation stops, often at its first step in the second functional, once it is predicted to gain under 4 meV more in the first or 8 meV in the second, and that gain is counted. One that runs out of steps may have up to 50 meV left. The size correction (after Kumagai and Oba) uses a static permittivity of 23 to 30 by axis, from our DFT code's perturbation theory with r²SCAN. That functional gives this crystal a direct gap of only 0.25 eV, so the permittivity is a rough one, from a coarse k-mesh that avoids the points of high symmetry. Of two sites it is on the one that is lowest at a charge of 0, by 0.16 eV in PBEsol. Its other charges were started only there, and on another site its levels may differ.", "The defect is neutral at every Fermi level, with no level found in the gap. No positive state was found to be stable in the gap. No negative state was found to be stable in the gap.", "Counting from the valence-band top, the study from r²SCAN's energies, in the same gap, has no level in the gap.", "At a charge of 0, it has 4 Sn at 3.44 to 3.48 Å and 5 Ba at 4.10 to 4.23 Å, where Ba had 4 Sn at 3.49 to 3.57 Å and 5 Ba at 4.13 to 4.24 Å.", "The remaining notes are on the crystal's structure and ground state.", "In r²SCAN, a gap as narrow as this crystal's is often half the real one, or less."], "on_the_method": {"known_error": "This sort of defect wasn't checked systematically, but donors' levels deeper than 0.1 eV were 0.3 eV from measured ones on average, and anion vacancies' 0.5 eV."}}, "run_times": {"this_property": ["Our DFT code, r²SCAN single point, 2 runs (12 atoms): 11 s (24 k-points) and 22 s (90 k-points) on 4 vCPUs (AMD EPYC).", "Our DFT code, HSE06 single point with band energies, 2 runs (12 atoms, 45 k-points): 2.4 min (bands at 3 k-points) and 3.1 min (bands at 7 k-points) on 32 vCPUs (AMD EPYC).", "Our DFT code, r²SCAN single point with band energies (12 atoms, 54 k-points, bands at 4 k-points): 16 s on 4 vCPUs (AMD EPYC).", "Our DFT code, r²SCAN DFPT permittivity and Born charges with their ground state (12 atoms, 16 k-points): 3.3 min on 16 vCPUs (AMD EPYC).", "Our DFT code, r²SCAN DFPT Γ-point phonons with their ground state (12 atoms, 16 k-points): 5.2 min on 16 vCPUs (AMD EPYC).", "pydefect, finite-size charge corrections, 12 runs: 2 s each on 4 vCPUs (Intel Xeon), summing to 24 s.", "Its runs, timed or not, include those on the perfect crystal, and the semilocal search for the defect's structures."]}}